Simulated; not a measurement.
{"formula": "K3GdAs2S8", "space_group": "C2/c", "property": "magnetic ordering temperature, exchange couplings and magnons", "method": {"name": "r²SCAN+rVV10 fit to collinear orders' energies, with a classical Monte Carlo", "program": "The DFT code and UppASD 6.0.2", "known_error": "Our tests had too few crystals with such spins to give its error."}, "notes": ["These values belong to the calculated collinear order, which may well not be the real one, and another order would have others.", "The couplings are from the energies of collinear orders, with the relaxed crystal held. 12 runs were made, in cells of up to 56 atoms. The k-meshes have 8 to 16 points.", "The model leaves out anisotropy, which can hold a collinear order against a small gain.", "The Curie–Weiss temperature is much rougher than an ordering temperature, and can have the wrong sign where couplings compete.", "A coupling's neighbours are the number of such pairs that an atom of its first site has, on average.", "With the same couplings, quantum spins S would have mean-field and Curie–Weiss temperatures (S + 1)/S times as large as these classical ones.", "The model leaves out the spins' dipolar energy, which matters where they order at a few kelvin.", "The remaining notes are on the crystal's structure and ground state.", "The gap in r²SCAN+rVV10 is typically 20 to 30% too narrow, by our tests.", "r²SCAN+rVV10 can choose the wrong magnetic order, or give one to a crystal that really has none."], "caution": "Some of these results are doubtful; see the notes after them.", "structure": {"cell": {"a": 10.342, "b": 18.553, "c": 8.749, "beta": 116.55}, "sites": [["K", "4a", 0, 0, 0], ["K", "4e", 0, 0.2359, 0.25], ["K", "4e", 0, 0.4947, 0.25], ["Gd", "4e", 0, 0.7435, 0.25], ["As", "8f", 0.2192, 0.3782, 0.1032], ["S", "8f", 0.0122, 0.3568, 0.5186], ["S", "8f", 0.1817, 0.1758, 0.65], ["S", "8f", 0.2002, 0.172, 0.0627], ["S", "8f", 0.246, 0.0084, 0.8728]], "relaxed_in": "r²SCAN+rVV10", "starting_structure": "a measured one from the Crystallography Open Database"}, "values": {"curie_temperature_K": null, "mean_field_temperature_K": null, "curie_weiss_temperature_K": 1.9, "model_keeps_the_order": false, "magnon_bandwidth_meV": null, "mean_spins_with_what_they_induce_μB": {"Gd": 7.0}, "chief_couplings": [{"pair": "Gd–Gd", "distance_Å": 5.07, "neighbours": 2, "J_meV": 0.25}, {"pair": "Gd–Gd", "distance_Å": 8.13, "neighbours": 2, "J_meV": 0.0}, {"pair": "Gd–Gd", "distance_Å": 8.75, "neighbours": 2, "J_meV": 0.0}, {"pair": "Gd–Gd", "distance_Å": 10.04, "neighbours": 2, "J_meV": 0.0}]}, "ground_state": {"method": "r²SCAN+rVV10", "program": "dft", "energy_above_hull_meV_per_atom": 0, "magnetic_order": "ferromagnetic", "kind_of_order_is_decided_in_this_method": false}, "notes_on_the_results": {"notes": ["They are fitted to E = −Σ J e·e over pairs of unit vectors, so a positive J favours parallel spins. There are 4 couplings, out to 10.0 Å, which take in those of longer bonds. The fit misses the energies by 0.00 meV per spin, where those energies span 0.51 meV per spin.", "All of one atom's couplings add up to: Gd +0.48 meV.", "Cooled in UppASD, the model ends in a spiral or canted state, 0.01 meV per spin below this order. That gain is 5.7% of the cooled state's energy. In that state the Gd–Gd pairs at 8.13 Å that are parallel in this order have a mean cosine of −0.97, and the Gd–Gd pairs at 8.75 Å that are parallel in this order have a mean cosine of −0.97.", "In a classical Monte Carlo (UppASD) the cooled state orders at 0.30 K, against 2.0 K in mean field. Since that state isn't the collinear order that was calculated, neither of its temperatures is given as a value. In one direction its order has next to no stiffness, since its layers or chains are hardly coupled or since couplings cancel, and a lone layer or chain of such spins never quite orders. So the Monte Carlo's figure is only an estimate: the temperature at which the order spreads across the finite sample that was simulated, or across one of its layers. Whether and where the real crystal orders would depend on its anisotropy and on quantum fluctuations, which are left out.", "The remaining notes are on the crystal's structure and ground state.", "The magnetic order is undecided, since the lowest states are too close to rank with confidence."]}, "run_times": {"this_property": ["r²SCAN+rVV10 single point, 12 runs (spin-polarised): from 15 s (28 atoms, 16 k-points) to 35 s (56 atoms, 8 k-points) on 16 vCPUs (AMD EPYC), summing to 5.5 min.", "UppASD, classical Heisenberg Monte Carlo temperature scan with the model's ground state (2 spins and 8 couplings per cell, supercells of some thousands of spins): 54 s on 16 vCPUs (Intel Xeon).", "Together these used 1.7 vCPU-hours."]}}